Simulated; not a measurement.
{"formula": "DyAgSb2", "space_group": "P4/nmm", "property": "Mössbauer parameters", "of": {"nucleus": "121Sb"}, "method": {"name": "r²SCAN", "program": "our DFT code", "known_error": "In our tests its isomer shifts missed 16 measured ones by 0.5 mm/s on average, and its quadrupole couplings missed 83 measured ones of various elements, three of them Sb's, by 10% in the median."}, "notes": ["The parameters are for atoms at rest. Velocities are for the γ ray of 37.13 keV. The coupling is eQVzz, for the ground level's tabulated quadrupole moment Q of −543 mb (Stone, IAEA, INDC(NDS)-0833, 2021). A site's number counts its element's sites in the structure's order.", "The isomer shift is against InSb, from the density at the nucleus by a straight line that is fitted to the measured shifts of 16 sites. In our tests that line put InSb itself at +0.47 mm/s, and not at zero. How well it ranks similar crystals hasn't been tested. Any hyperfine field from the 4f moments of Dy is left out.", "Spin–orbit coupling is left out, which can move the gradients at and beside Sb. In our tests it moved some heavy elements' by next to nothing, and Bi's in Bi₂Se₃ by over half.", "The remaining notes are on the crystal's structure and ground state.", "Dy is calculated as trivalent, with its 4f electrons held in the core, so their moment and levels are left out. Its PAW file is pslibrary's, regenerated with an added f projector that was set by agreement with VASP.", "The ground state's values with spin–orbit coupling are our DFT code's without it, plus the changes that VASP finds in r²SCAN, since our DFT code can't add it with our PAW files that hold 4f electrons in the core."], "values": {"sites": {"Sb1": {"isomer_shift_mm_per_s": -1.12, "quadrupole_coupling_mm_per_s": 16.24, "Vzz_1e21_V_per_m2": -37.0, "asymmetry": 0, "Vzz_axis": "along c"}, "Sb2": {"isomer_shift_mm_per_s": 0.99, "quadrupole_coupling_mm_per_s": -5.98, "Vzz_1e21_V_per_m2": 13.6, "asymmetry": 0, "Vzz_axis": "along c"}}, "mean_isomer_shift_mm_per_s": -0.07}, "structure": {"origin_choice": 2, "cell": {"a": 4.283, "c": 10.641}, "sites": [["Dy", "2c", 0.25, 0.25, 0.2675], ["Ag", "2a", 0.75, 0.25, 0], ["Sb", "2b", 0.75, 0.25, 0.5], ["Sb", "2c", 0.25, 0.25, 0.8185]], "relaxed_in": "r²SCAN", "starting_structure": "a measured one from the Crystallography Open Database"}, "ground_state": {"method": "r²SCAN", "program": "our DFT code", "energy_above_hull_meV_per_atom": 0, "magnetic_order_without_4f_moments": "none"}, "notes_on_the_results": {"notes": ["By Löwdin's projections, Sb1's valence shell holds 1.66 s and 3.40 p electrons, of which the p orbital along the axis of Vzz holds 1.38 electrons, and the two across it 1.01 each on average; Sb2's valence shell holds 1.60 s and 3.96 p electrons, of which the p orbital along the axis of Vzz holds 1.28 electrons, and the two across it 1.34 each on average. These counts move charge from anions to cations, so they compare only between sites with like neighbours, and to about 0.03 electron. In our tests such counts followed large changes of a gradient, but not always those of about 10%. In a few test crystals an s electron was worth about −19 mm/s of shift, and a p electron +1."]}, "run_times": {"this_property": ["Our DFT code, r²SCAN single point with electric field gradients (8 atoms, 1,960 k-points): 12 s on 16 vCPUs (AMD EPYC).", "Our DFT code, r²SCAN single point with electric field gradients (8 atoms, 968 k-points): 27 s on 4 vCPUs (AMD EPYC).", "Our DFT code, r²SCAN single point (8 atoms, 432 k-points): 22 s on 4 vCPUs (AMD EPYC).", "Together these used 6.5 vCPU-minutes."]}}